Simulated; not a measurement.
{"formula": "PtH2Br4", "space_group": "P-1", "property": "Bader charges", "method": {"name": "r²SCAN+rVV10, with Bader's analysis of the density", "program": "our DFT code", "known_error": "In our tests on over 100 crystals, our DFT code's and VASP's mean charges of an element differed by 0.01 e in the median, and by about 0.3 e at most, in perchlorates, where our DFT code's match a calculation with all the electrons."}, "notes": ["A Bader charge is not an oxidation state: in a salt it's usually smaller, and in an alloy it also counts how the atoms share the space.", "Our own script averages the atoms' charges, and gives any maximum of the density on a bond between two like atoms of a non-metal or metalloid to those atoms.", "The values leave out spin–orbit coupling.", "The remaining notes are on the crystal's structure and ground state.", "In our tests on compounds of Rh, Ir, Pd, Pt or Au with oxygen or a halogen, the gap in r²SCAN+rVV10 was typically 30 to 50% narrower than HSE06's, which may itself be too wide.", "With spin–orbit coupling a gap in r²SCAN+rVV10 is usually too narrow, so it needn't be nearer the real one than the gap without."], "caution": "The crystal's structure or ground state is in some doubt; see the notes after the results.", "values": {"mean_charges_e": {"Pt": 0.37, "H": 0.28, "Br": -0.23}, "mean_basin_volumes_Å3": {"Pt": 22.9, "H": 3.9, "Br": 32.8}}, "structure": {"cell": {"a": 4.242, "b": 5.67, "c": 7.76, "alpha": 61.88, "beta": 82.21, "gamma": 90.08}, "sites": [["Pt", "1a", 0, 0, 0], ["H", "2i", 0.0139, 0.3438, 0.2384], ["Br", "2i", 0.2095, 0.9447, 0.7141], ["Br", "2i", 0.2471, 0.5992, 0.2148]], "relaxed_in": "r²SCAN+rVV10", "starting_structure": "a calculated one from the Alexandria database"}, "ground_state": {"method": "r²SCAN+rVV10", "program": "our DFT code", "energy_above_hull_meV_per_atom": 65, "magnetic_order": "none"}, "notes_on_the_results": {"notes": ["The remaining notes are on the crystal's structure and ground state.", "The crystal's relaxation moved far from the starting structure."]}, "run_times": {"this_property": ["Our DFT code, r²SCAN+rVV10 single point with Bader charges (7 atoms, 270 k-points): 9 s on 16 vCPUs (Intel Xeon)."]}}